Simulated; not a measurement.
{"formula": "Sn2S3", "space_group": "P2_1/m", "property": "infrared spectrum", "method": {"name": "r²SCAN+rVV10, from the harmonic vibrations at Γ and the Born charges, with the response to a field in r²SCAN", "program": "dft", "known_error": "In our tests of r²SCAN on 200 measured infrared and Raman lines of 41 crystals, half of the frequencies were within 1.6% and nine in ten within 7%, soft ones worst, but no intensity was compared with a measurement."}, "notes": ["By symmetry, the optical modes are 10Ag + 5Bg, seen in Raman spectra alone; and 4Au + 8Bu, seen in infrared spectra alone.", "Only a few kinds of bond are examined in naming a mode's motion, so it may also stretch others.", "The lines are at their harmonic, transverse frequencies. Stability away from Γ wasn't calculated. Intensities are areas, averaged over directions and for a mole of the formula as it's written. A relative one has the largest as 100, and is null where symmetry forbids the line. Brackets give the direction of the field that is absorbed. Only the main shares of the kinetic energy are given.", "The values leave out spin–orbit coupling."], "caution": "The crystal's structure or ground state is in some doubt; see the notes after the results.", "values": {"infrared_active_lines": 12, "strongest_line_cm-1": 200, "its_intensity_km_per_mol": 678, "total_intensity_km_per_mol": 2791, "highest_polar_longitudinal_frequency_cm-1": 326, "lines": [{"frequency_cm-1": 33, "symmetry": "Au (∥ b)", "relative_intensity": 8, "raman_active": false, "kinetic_energy": "Sn 82%, S 18%"}, {"frequency_cm-1": 52, "symmetry": "Ag", "relative_intensity": null, "raman_active": true, "kinetic_energy": "Sn 87%"}, {"frequency_cm-1": 56, "symmetry": "Bg", "relative_intensity": null, "raman_active": true, "kinetic_energy": "Sn 93%"}, {"frequency_cm-1": 66, "symmetry": "Bu (⊥ b)", "relative_intensity": 3, "raman_active": false, "kinetic_energy": "Sn 75%, S 25%"}, {"frequency_cm-1": 78, "symmetry": "Ag", "relative_intensity": null, "raman_active": true, "kinetic_energy": "Sn 93%"}, {"frequency_cm-1": 87, "symmetry": "Bg", "relative_intensity": null, "raman_active": true, "kinetic_energy": "Sn 86%"}, {"frequency_cm-1": 100, "symmetry": "Bu (⊥ b)", "relative_intensity": 3, "raman_active": false, "kinetic_energy": "Sn 69%, S 31%"}, {"frequency_cm-1": 120, "symmetry": "Ag", "relative_intensity": null, "raman_active": true, "kinetic_energy": "Sn 77%, S 23%"}, {"frequency_cm-1": 130, "symmetry": "Bu (⊥ b)", "relative_intensity": 78, "raman_active": false, "kinetic_energy": "S 73%, Sn 27%"}, {"frequency_cm-1": 131, "symmetry": "Ag", "relative_intensity": null, "raman_active": true, "kinetic_energy": "S 61%, Sn 39%"}, {"frequency_cm-1": 165, "symmetry": "Ag", "relative_intensity": null, "raman_active": true, "kinetic_energy": "S 52%, Sn 48%"}, {"frequency_cm-1": 177, "symmetry": "Au (∥ b)", "relative_intensity": 31, "raman_active": false, "kinetic_energy": "S 86%", "motion": "stretches Sn–S"}, {"frequency_cm-1": 191, "symmetry": "Bu (⊥ b)", "relative_intensity": 32, "raman_active": false, "kinetic_energy": "S 78%, Sn 22%", "motion": "stretches Sn–S"}, {"frequency_cm-1": 194, "symmetry": "Ag", "relative_intensity": null, "raman_active": true, "kinetic_energy": "S 82%, Sn 18%", "motion": "stretches Sn–S"}, {"frequency_cm-1": 197, "symmetry": "Bg", "relative_intensity": null, "raman_active": true, "kinetic_energy": "S 98%", "motion": "stretches Sn–S"}, {"frequency_cm-1": 200, "symmetry": "Au (∥ b)", "relative_intensity": 100, "raman_active": false, "kinetic_energy": "S 81%, Sn 19%", "motion": "stretches Sn–S"}, {"frequency_cm-1": 226, "symmetry": "Bg", "relative_intensity": null, "raman_active": true, "kinetic_energy": "S 93%", "motion": "stretches Sn–S"}, {"frequency_cm-1": 237, "symmetry": "Bu (⊥ b)", "relative_intensity": 45, "raman_active": false, "kinetic_energy": "S 81%, Sn 19%", "motion": "stretches Sn–S"}, {"frequency_cm-1": 239, "symmetry": "Ag", "relative_intensity": null, "raman_active": true, "kinetic_energy": "S 98%", "motion": "stretches Sn–S"}, {"frequency_cm-1": 245, "symmetry": "Au (∥ b)", "relative_intensity": 36, "raman_active": false, "kinetic_energy": "S 86%", "motion": "stretches Sn–S"}, {"frequency_cm-1": 275, "symmetry": "Bg", "relative_intensity": null, "raman_active": true, "kinetic_energy": "S 88%", "motion": "stretches Sn–S"}, {"frequency_cm-1": 276, "symmetry": "Ag", "relative_intensity": null, "raman_active": true, "kinetic_energy": "S 83%, Sn 17%", "motion": "stretches Sn–S"}, {"frequency_cm-1": 284, "symmetry": "Bu (⊥ b)", "relative_intensity": 49, "raman_active": false, "kinetic_energy": "S 66%, Sn 34%", "motion": "stretches Sn–S"}, {"frequency_cm-1": 290, "symmetry": "Ag", "relative_intensity": null, "raman_active": true, "kinetic_energy": "S 94%", "motion": "stretches Sn–S"}, {"frequency_cm-1": 291, "symmetry": "Bu (⊥ b)", "relative_intensity": 1, "raman_active": false, "kinetic_energy": "S 99%"}, {"frequency_cm-1": 299, "symmetry": "Bu (⊥ b)", "relative_intensity": 25, "raman_active": false, "kinetic_energy": "S 90%", "motion": "stretches Sn–S"}, {"frequency_cm-1": 312, "symmetry": "Ag", "relative_intensity": null, "raman_active": true, "kinetic_energy": "S 86%", "motion": "stretches Sn–S"}]}, "structure": {"cell": {"a": 7.651, "b": 3.755, "c": 8.511, "beta": 98.19}, "sites": [["Sn", "2e", 0.1163, 0.25, 0.3408], ["Sn", "2e", 0.6715, 0.25, 0.1319], ["S", "2e", 0.1152, 0.25, 0.8987], ["S", "2e", 0.5564, 0.25, 0.8297], ["S", "2e", 0.7972, 0.25, 0.4401]], "relaxed_in": "r²SCAN+rVV10", "starting_structure": "a calculated one from the Alexandria database"}, "ground_state": {"method": "r²SCAN+rVV10", "program": "dft", "energy_above_hull_meV_per_atom": 72, "magnetic_order": "none"}, "notes_on_the_results": {"notes": ["The Born charges, as means over directions and each element's atoms, are 3.80 for Sn and −2.53 for S. A line's dipole needn't follow from the mean Born charges, since their principal values run from 1.97 to 5.82 for Sn and from −4.00 to −1.08 for S.", "The remaining notes are on the crystal's structure and ground state.", "The crystal lies 72 meV per atom above another structure of this formula, a measured one (COD 9011236) in space group Pnma.", "At its size, the gap in r²SCAN+rVV10 is typically 20 to 40% too narrow, by our tests, and can be under half the real one."]}, "run_times": {"this_property": ["r²SCAN+rVV10 finite-difference Γ-point phonons with their ground state, 2 runs (10 atoms): 2.9 min (96 k-points) and 4.6 min (378 k-points) on 16 vCPUs (Intel Xeon).", "r²SCAN DFPT permittivity and Born charges with their ground state (10 atoms, 96 k-points, 490-point k-mesh for the density and further k-points of its own for the field's response): 3.5 min on 16 vCPUs (AMD EPYC).", "Together these used 2.9 vCPU-hours."]}}